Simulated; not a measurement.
{"formula": "LaPdBi", "space_group": "F-43m", "property": "Seebeck coefficient against doping and temperature", "of": {"carriers": "electrons"}, "method": {"name": "Boltzmann equation at a constant relaxation time, on HSE06's bands with spin–orbit coupling, as our own script fitted them to its levels and r²SCAN's", "program": "The DFT code and BoltzTraP2 26.3.1", "known_error": "In our tests on 16 doped crystals with gaps under 1 eV in r²SCAN, it missed 66 measured coefficients by 20 μV/K in the median, and nine in ten by under 70."}, "notes": ["BoltzTraP2 interpolated the bands from 197 k-points that symmetry leaves distinct, and misses further points near the edges by about 1 meV.", "In an intermetallic compound of a transition metal, HSE06 can make the gap far too wide.", "Each mass is that of one parabolic band with as many electrons and the same conductivity or Seebeck coefficient. Those are of the electrons alone, and count the undoped crystal's own among them.", "While one sign of carrier conducts, the coefficient depends on how the relaxation time changes with energy, and not on its length. The second set of values has scattering in proportion to the density of states, which in doped crystals missed measurements by more, nearly always falling short, and sometimes had the wrong sign.", "The highest power factor is sought among the dopings of 10¹⁷ to 10²¹ per cm³ that give the coefficient the carriers' own sign, and leave the Fermi level within 0.5 eV of the gap.", "Doping only moves the Fermi level in the static crystal's bands, which is crude at 10²¹ per cm³. Phonon drag and polarons are left out, and whether the crystal can be so doped or so heated isn't calculated.", "The remaining notes are on the crystal's structure and ground state.", "The ground state's two gaps alone don't show whether spin–orbit coupling has inverted the bands.", "Without spin–orbit coupling, the gap in r²SCAN+rVV10 of a compound of Pb, Bi or Po can be far wider than the real one, as it is in PbTe and Bi₂Te₃.", "With spin–orbit coupling a gap in r²SCAN+rVV10 is usually too narrow, unless the bands are inverted, so it needn't be nearer the real one than the gap without."], "caution": "Some of these results are doubtful; see the notes after them.", "structure": {"cell": {"a": 6.888}, "sites": [["La", "4a", 0, 0, 0], ["Pd", "4c", 0.25, 0.25, 0.25], ["Bi", "4b", 0.5, 0.5, 0.5]], "relaxed_in": "r²SCAN+rVV10", "starting_structure": "a calculated one from the Materials Project"}, "values": {"net_doping_per_cm3": [1e+18, 1e+19, 1e+20, 1e+21], "seebeck_coefficient_microvolt_per_K": {"300 K": [-461, -394, -198, -46], "600 K": [-1, -204, -260, -87], "900 K": [-14, -65, -255, -121]}, "seebeck_coefficient_with_scattering_by_density_of_states_microvolt_per_K": {"300 K": [132, -361, -182, -33], "600 K": [211, 170, -198, -66], "900 K": [147, 144, -41, -91]}, "conductivity_over_relaxation_time_1e18_per_ohm_m_s": {"300 K": [0.06, 0.51, 5.3, 58], "600 K": [0.91, 0.99, 5.6, 57], "900 K": [3.2, 3.1, 6.3, 56]}, "undoped_seebeck_coefficient_microvolt_per_K": {"300 K": 117, "600 K": 24, "900 K": -8}, "undoped_seebeck_coefficient_with_scattering_by_density_of_states_microvolt_per_K": {"300 K": 398, "600 K": 211, "900 K": 147}, "undoped_conductivity_over_relaxation_time_1e18_per_ohm_m_s": {"300 K": 0.04, "600 K": 0.93, "900 K": 3.2}, "undoped_carriers_of_each_sign_per_cm3": {"300 K": 2.4e+17, "600 K": 5.8e+18, "900 K": 2.1e+19}, "fermi_level_above_the_conduction_band_bottom_eV": {"300 K": [-0.12, -0.06, 0.01, 0.19], "600 K": [-0.19, -0.15, -0.03, 0.18], "900 K": [-0.22, -0.2, -0.09, 0.17]}, "conductivity_mass_in_electron_masses": {"300 K": [0.56, 0.55, 0.53, 0.49], "600 K": [0.51, 0.51, 0.51, 0.49], "900 K": [0.5, 0.5, 0.5, 0.5]}, "seebeck_mass_in_electron_masses": {"300 K": [2.2, 2.2, 2.0, 1.5], "600 K": [1.8, 1.8, 1.8, 1.5], "900 K": [1.7, 1.7, 1.7, 1.5]}, "highest_power_factor_over_relaxation_time_1e10_W_per_m_K2_s": {"300 K": 22, "600 K": 52, "900 K": 84}, "doping_at_that_power_factor_per_cm3": {"300 K": 2e+20, "600 K": 4e+20, "900 K": 7e+20}, "seebeck_coefficient_at_that_power_factor_microvolt_per_K": {"300 K": -154, "600 K": -151, "900 K": -148}, "gap_of_these_bands_eV": 0.24}, "ground_state": {"method": "r²SCAN+rVV10", "program": "dft", "energy_above_hull_meV_per_atom": 0, "magnetic_order": "none"}, "notes_on_the_results": {"notes": ["The bands are r²SCAN's, corrected by a fit to HSE06's own levels at 51 k-points. Near the edges the fit misses a point that is left out of it by about 3 meV, on average.", "The bands have a gap of 0.24 eV, against a gap of 0.18 eV in r²SCAN with spin–orbit coupling. HSE06 places f bands only roughly, so these results would be unreliable if the narrow f bands of La lay near a band edge, which this calculation doesn't tell.", "Within 0.3 eV of their bottom, the conduction bands have minima at a point near k = (0.82, 0.03, 0.01) (3 valleys, in one spin–orbit branch) and at X (3 valleys, in one spin–orbit branch, 0.01 eV higher). Here k is in the reciprocal axes of the conventional cell. Valleys with a barrier of under 15 meV between them count as one. Where the coupling parts the spins, a valley that is named for a point may lie beside it.", "The undoped crystal's own electrons and holes change the coefficient by 10 μV/K or more up to 10¹⁸ per cm³ at 300 K, up to 10¹⁹ at 600 K and up to 10²⁰ at 900 K, and the second set's often at heavier doping and lower temperature too. Those values hang on the gap, and on giving electrons and holes the same relaxation time.", "The undoped values hang on the gap, and the coefficient above all on the assumption that electrons and holes have the same relaxation time. At 900 K the two sets disagree even in its sign, so the bands alone don't settle it."]}, "run_times": {"this_property": ["r²SCAN single point, 2 runs (3 atoms): 5 s (5×5×5 k-mesh) and 5 s (8×8×8 k-mesh) on 4 vCPUs (AMD EPYC).", "r²SCAN single point with band energies, 2 runs (3 atoms, 7×7×7 k-mesh): 4 s (bands at 8 k-points) and 7 s (bands at 69 k-points) on 4 vCPUs (AMD EPYC).", "r²SCAN+SOC single point with band energies, 6 runs (3 atoms, 6×6×6 k-mesh): from 8 s (bands at 2 k-points) to 19 s (bands at 89 k-points) on 4 vCPUs (AMD EPYC), summing to 80 s.", "Gaussian-process model of a hybrid's correction to the bands, 3 runs: 1 s each on 4 vCPUs (Intel Xeon), summing to 3 s.", "HSE06+SOC single point with band energies, 2 runs (3 atoms, 5×5×5 k-mesh, light settings): 46 s (bands at 18 k-points) and 47 s (bands at 23 k-points) on 16 vCPUs (AMD EPYC).", "BoltzTraP2, band interpolation and Boltzmann transport (3 atoms, 14 bands, 197 irreducible k-points): 18 s on 4 vCPUs (Intel Xeon).", "BoltzTraP2, band interpolation and search for valleys (3 atoms, 14 bands, 197 irreducible k-points): 19 s on 4 vCPUs (Intel Xeon).", "Together these used 34 vCPU-minutes."]}}